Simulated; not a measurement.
{"formula": "Bi25GaO39", "space_group": "P1", "property": "point defect", "of": {"defect": "Bi on Ga's site"}, "method": {"name": "DD-RSH-CAM supercell at one k-point, with the atoms held where r²SCAN left them after a search in PBEsol, and corrected for its size", "program": "VASP 6.6.1, with our DFT code for the band gap and the permittivities, and pydefect 0.10.1 for the correction"}, "notes": ["Charges from +2 to 0 were calculated, in a supercell of 130 atoms whose images lie 10.2 Å apart. There, at one mean-value k-point, away from Γ, VASP relaxed twelve defect structures with PBEsol, and then, with r²SCAN, the best at each charge that the defect held. A relaxation stops, often at its first step in the second functional, once it is predicted to gain under 4 meV more in the first or 8 meV in the second, and that gain is counted. One that runs out of steps may have up to 50 meV left. The size correction (after Kumagai and Oba) uses a static permittivity of 38 to 48 by axis.", "But for a few atoms, the crystal's cell is nearly 2 copies of a smaller one. The smaller cell's bands and phonon branches are folded into this one's zone, so a gap may be direct, or a state or mode lie at Γ, only by that folding.", "Only the nearest neighbours are listed, so longer bonds may be left out.", "In our tests on nine oxides of Zn, Cd or main-group metals, DD-RSH-CAM's gap was always wider than the measured one, by 0.7 eV on average. So this gap may be too wide, and levels may lie nearer one edge or both than is given.", "The remaining notes are on the crystal's structure and ground state.", "With spin–orbit coupling a gap in r²SCAN is usually too narrow, so it needn't be nearer the real one than the gap without."], "caution": "Some of these results are doubtful; see the notes after them.", "values": {"host_band_gap_eV": 4.05, "stable_charges": [2, 1, 0], "further_charges_may_be_stable": true, "transition_levels": [{"charges": "+2/+1", "above_valence_band_eV": 1.75, "below_conduction_band_eV": 2.29}, {"charges": "+1/0", "above_valence_band_eV": 2.05, "below_conduction_band_eV": 2.0}]}, "structure": {"cell": {"a": 8.879, "b": 8.917, "c": 14.404, "alpha": 90.49, "beta": 90.35, "gamma": 109.78}, "sites": [["Bi", "1a", 0, 0, 0], ["Bi", "1a", -0.0093, 0.3274, 0.5182], ["Bi", "1a", 0.0312, 0.6745, 0.6737], ["Bi", "1a", 0.094, 0.6238, 0.9245], ["Bi", "1a", 0.1637, 0.8296, 0.1884], ["Bi", "1a", 0.2048, 0.1954, 0.3286], ["Bi", "1a", 0.2458, 0.0747, 0.5759], ["Bi", "1a", 0.2575, 0.734, 0.435], ["Bi", "1a", 0.2844, 0.4213, 0.7579], ["Bi", "1a", 0.3459, 0.0473, 0.8391], ["Bi", "1a", 0.3502, 0.3806, 0.0089], ["Bi", "1a", 0.4443, 0.594, 0.237], ["Bi", "1a", 0.4908, 0.8289, 0.6709], ["Bi", "1a", 0.4948, 0.4823, 0.5016], ["Bi", "1a", 0.5032, 0.8379, 0.0175], ["Bi", "1a", 0.5411, 0.1866, 0.167], ["Bi", "1a", 0.593, 0.1214, 0.4161], ["Bi", "1a", 0.6543, 0.3284, 0.6891], ["Bi", "1a", 0.7102, 0.6765, 0.8521], ["Bi", "1a", 0.7547, 0.257, 0.9379], ["Bi", "1a", 0.7982, 0.9295, 0.247], ["Bi", "1a", 0.8206, 0.867, 0.5095], ["Bi", "1a", 0.8438, 0.5477, 0.3373], ["Bi", "1a", 0.9154, 0.0828, 0.7451], ["Bi", "1a", 0.9961, 0.3606, 0.1574], ["Ga", "1a", 0.7668, 0.6047, 0.0902], ["O", "1a", 0.0086, 0.1058, 0.2107], ["O", "1a", 0.0166, 0.6088, 0.4567], ["O", "1a", 0.09, 0.3192, 0.0326], ["O", "1a", 0.1558, 1.0021, 0.7067], ["O", "1a", 0.1846, 0.6669, 0.7815], ["O", "1a", 0.1971, 0.1494, 0.9042], ["O", "1a", 0.211, 0.6635, 0.2725], ["O", "1a", 0.2583, 0.7239, 0.5929], ["O", "1a", 0.2652, 0.8326, 0.9738], ["O", "1a", 0.274, 0.3154, 0.5927], ["O", "1a", 0.2945, 0.357, 0.2209], ["O", "1a", 0.3094, 0.035, 0.2794], ["O", "1a", 0.3195, 0.5284, 0.4202], ["O", "1a", 0.3334, 0.5278, 0.9015], ["O", "1a", 0.3853, 0.6059, 0.0924], ["O", "1a", 0.4484, 0.2858, 0.4044], ["O", "1a", 0.4572, 0.2952, 0.7886], ["O", "1a", 0.4773, 0.9274, 0.148], ["O", "1a", 0.4813, 0.0995, 0.604], ["O", "1a", 0.4893, 0.5909, 0.7082], ["O", "1a", 0.52, 0.1123, 0.9623], ["O", "1a", 0.5749, 0.8025, 0.537], ["O", "1a", 0.652, 0.5077, 0.1947], ["O", "1a", 0.6656, 0.5053, 0.9823], ["O", "1a", 0.6897, 0.6434, 0.404], ["O", "1a", 0.688, 0.1842, 0.2799], ["O", "1a", 0.7022, 0.1613, 0.7723], ["O", "1a", 0.7578, 0.3299, 0.4711], ["O", "1a", 0.7689, 0.2241, 0.0926], ["O", "1a", 0.7829, 0.819, 0.0941], ["O", "1a", 0.7695, 0.8501, 0.7222], ["O", "1a", 0.8127, 0.5292, 0.7844], ["O", "1a", 0.8247, 0.0418, 0.919], ["O", "1a", 0.8202, 0.0214, 0.4028], ["O", "1a", 0.8837, 0.0989, 0.5922], ["O", "1a", 0.9582, 0.7959, 0.2854], ["O", "1a", 0.9575, 0.7942, 0.9038], ["O", "1a", 0.9662, 0.4203, 0.6475], ["O", "1a", 0.972, 0.5912, 0.0987]], "relaxed_in": "r²SCAN", "starting_structure": "a calculated one from the Materials Project"}, "ground_state": {"method": "r²SCAN", "program": "our DFT code", "energy_above_hull_meV_per_atom": 3, "magnetic_order": "none"}, "notes_on_the_results": {"notes": ["VASP then ran DD-RSH-CAM on three of the defect's structures and on the perfect cell, with the atoms held. Those are the states that were stable in r²SCAN or might become so, and the hybrid hasn't tested any other charge. The valence-band top is the perfect cell's highest level, moved by r²SCAN's step from its k-point to the true top, and the gap of 4.0 eV is DD-RSH-CAM's by our DFT code. These values leave out spin–orbit coupling, which narrows the ground state's gap by 0.26 eV. DD-RSH-CAM's share of exact exchange falls from 100% at short range to 17% at long range, which is the inverse of the crystal's electronic permittivity, and is half way between at 0.4 Å.", "As the Fermi level rises through the gap, the defect's charge goes from +2 to +1, then 0. (+2/+1) lies 1.75 eV above the valence-band top and 2.29 eV below the conduction-band bottom. (+1/0) lies 2.05 eV above the valence-band top and 2.00 eV below the conduction-band bottom. No negative state was found to be stable in the gap.", "Counting from the valence-band top, the study from r²SCAN's energies, in HSE06's gap of 3.4 eV, has (+2/+1) at 1.27 eV; (+1/0) at 1.31 eV. That puts (+2/+1) 2.16 eV and (+1/0) 2.12 eV below HSE06's conduction-band bottom.", "At a charge of +2, it has 5 O at 2.05 to 2.35 Å, where Ga had 4 O at 1.86 Å, and lies 0.3 Å off the site, and one O atom has moved 0.8 Å towards the defect's site. At a charge of +1, with one unpaired electron and 90% of the atoms' spin on four O, it has 4 O at 2.14 Å, where Ga had 4 O at 1.86 Å. At a charge of 0, it has 4 O at 2.24 to 2.28 Å, where Ga had 4 O at 1.86 Å.", "No run was made at a negative charge, since the search stops where PBEsol shows no level of the defect's own for more electrons, so such a state isn't ruled out.", "The remaining notes are on the crystal's structure and ground state.", "The ground state's band edges weren't searched for again with spin–orbit coupling, so its gap with that may be too wide.", "Without spin–orbit coupling, a wide gap in r²SCAN of an oxide of Bi is typically within about 10% of the measured edge of absorption."], "on_the_method": {"known_error": "This sort of defect wasn't checked systematically, but donors' levels deeper than 0.1 eV were 0.4 eV from measured ones on average, and anion vacancies' 0.2 eV."}}, "run_times": {"this_property": ["Our DFT code, r²SCAN DFPT permittivity and Born charges with their ground state (65 atoms, 18 k-points, further k-points of its own for the field's response): 10 s on one H100 GPU.", "Our DFT code, RPA@r²SCAN dielectric matrix at one q-point with its ground state (65 atoms, 1 k-point, 4,476 empty bands, 100 eV screening cutoff): 7.5 min on 16 vCPUs (AMD EPYC).", "Our DFT code, DD-RSH-CAM single point (65 atoms, 6 k-points): 8.8 min on 32 vCPUs (AMD EPYC).", "Our DFT code, DD-RSH-CAM's screened stand-in single point with band energies (65 atoms, 6 k-points, bands at 1 k-point): 14 min on 32 vCPUs (AMD EPYC).", "Our DFT code, r²SCAN single point (65 atoms, 12 k-points): 31 s on 16 vCPUs (AMD EPYC).", "Our DFT code, HSE06 single point with band energies (65 atoms, 6 k-points, bands at 1 k-point): 9.2 min on 32 vCPUs (AMD EPYC).", "Our DFT code, r²SCAN single point with band energies (65 atoms, 18 k-points, bands at 4 k-points): 32 s on 16 vCPUs (AMD EPYC).", "Our DFT code, r²SCAN DFPT Γ-point phonons, permittivity and Born charges with their ground state (65 atoms, 18 k-points, further k-points of its own for the field's response): 2.3 h on 16 vCPUs (AMD EPYC).", "pydefect, finite-size charge corrections, 11 runs: 2 to 4 s each on 4 vCPUs (AMD EPYC), summing to 28 s.", "Its runs, timed or not, include those on the perfect crystal, and the semilocal search for the defect's structures."]}}